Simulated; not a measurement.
{"formula": "Ba2TiOF6", "space_group": "Cc", "property": "quasiparticle band gap", "method": {"name": "G₀W₀ from r²SCAN with the DFT code's correction for the incomplete basis, without phonons or spin–orbit coupling, but for the values that name the coupling", "program": "The DFT code, with the basis correction from", "known_error": "In our tests on 28 compounds of Ti, V or Cr, G₀W₀ from r²SCAN with the basis correction and the self-energy's diagonal alone missed 9 measured band gaps by 0.3 eV on average (by 6% in the median) and by 0.9 at worst, and was too wide in 7 and too narrow in 2. It lay from 0.27 eV below to 2.61 eV above the 19 measured optical gaps, which excitons can lower, and differed from them by 32% in the median. Spin–orbit coupling was included in 24 of those tests."}, "notes": ["For the gap with spin–orbit coupling, each band edge is moved as the coupling moves it in r²SCAN.", "Excitons absorb light below this gap: by some tens of meV in a covalent semiconductor, by up to several tenths of an eV in an oxide, and by 1 to 4 eV where molecular ions or separate groups, such as NO₂⁻ or VO₄³⁻, hold them.", "Coordinates of k are in the reciprocal axes of the conventional cell."], "caution": "Some of these results are doubtful; see the notes after them.", "structure": {"cell": {"a": 11.411, "b": 9.306, "c": 7.224, "beta": 126.73}, "sites": [["Ba", "4a", 0, 0.1203, 0], ["Ba", "4a", 0.2027, 0.3265, 0.655], ["Ti", "4a", 0.3767, 0.0063, 0.569], ["O", "4a", 0.3723, 0.0632, 0.7934], ["F", "4a", 0.0018, 0.1456, 0.3719], ["F", "4a", 0.0584, 0.4053, 0.1771], ["F", "4a", 0.1872, 0.0863, 0.8903], ["F", "4a", 0.2814, 0.1823, 0.3906], ["F", "4a", 0.3165, 0.4585, 0.0477], ["F", "4a", 0.4769, 0.1687, 0.209]], "relaxed_in": "r²SCAN", "starting_structure": "a measured one from the Crystallography Open Database"}, "values": {"band_gap_eV": 7.05, "gap_type": "direct, or nearly so", "valence_top_at": "zone-boundary point k = (0.5, 0.5, 0)", "conduction_bottom_at": "zone-boundary point k = (0.5, 0.5, 0)", "least_direct_gap_eV": 7.05, "numerical_error_eV": 0.25, "quasiparticle_weight_at_valence_top": 0.78, "quasiparticle_weight_at_conduction_bottom": 0.76, "gap_between_the_same_states_in_r²SCAN_eV": 4.45, "gap_between_the_same_states_with_bare_exchange_eV": 17.8, "band_gap_with_spin_orbit_eV": 7.05, "least_direct_gap_with_spin_orbit_eV": 7.05}, "ground_state": {"method": "r²SCAN", "program": "dft", "energy_above_hull_meV_per_atom": 7, "band_gap_eV": 4.45, "magnetic_order": "none"}, "notes_on_the_results": {"notes": ["Other k-points, in another valley or along a flat band, lie so near an edge in energy that whether the gap is direct is too close to tell. Taken at face value, the valence band is about as high at the zone-boundary point k = (0, 1, 0) as at the zone-boundary point k = (0.5, 0.5, 0), and the conduction band is about as high at Γ as at the zone-boundary point k = (0.5, 0.5, 0).", "In r²SCAN the valence-band top is at Γ, where G₀W₀'s band is too near its own top to tell which is higher.", "In r²SCAN the conduction-band bottom is at Γ, where G₀W₀'s band is too near its own bottom to tell which is lower.", "On 24 k-points, with the screening and the empty bands cut off at 100 eV, G₀W₀'s gap is an unconverged 7.13 eV between the final edge states. Extrapolating the mesh, from 8 and 24 points, changes that by −0.04 eV. The DFT code's own correction for the incomplete basis, taken from two further runs on that finer mesh, one without it and one with it and with the program's own choice of bands and screening cutoff, changes it by −0.04 eV. The numerical error is about ±0.25 eV, mostly from the basis. The basis's share of that error isn't measured for this crystal, but is taken as 40% of the correction, and at least 0.25 eV.", "The compact d levels of Ti converge very slowly with the basis in GW, so where they form a band edge, the gap rests on the DFT code's correction for that basis, and may be off by a few tenths of an eV. Its accuracy isn't established for Ti, where the error may be larger.", "Spin–orbit coupling changes r²SCAN's gap by under 0.02 eV.", "As is usual, this G₀W₀ takes only the self-energy's diagonal, and linearises the quasiparticle equation. The weights Z are from the runs without the basis correction.", "The DFT code gives the quasiparticle levels and their correction for the basis, and our own scripts extrapolate them in k-points and interpolate them onto a denser mesh of k-points."]}, "run_times": {"this_property": ["G₀W₀@r²SCAN quasiparticle energies with their ground state (20 atoms, 2×2×2 k-mesh, 778 bands, 100 eV screening cutoff): 55 s on 4 vCPUs (AMD EPYC).", "G₀W₀@r²SCAN quasiparticle energies with their ground state (20 atoms, 24 k-points, 778 bands, 100 eV screening cutoff): 76 s on 16 vCPUs (AMD EPYC).", "r²SCAN single point with band energies (20 atoms, 32 k-points, bands at 6 k-points): 27 s on 4 vCPUs (Intel Xeon).", "G₀W₀@r²SCAN quasiparticle energies without the basis correction, with their ground state (20 atoms, 24 k-points, 778 bands, 100 eV screening cutoff): 2.9 min on 4 vCPUs (Intel Xeon).", "G₀W₀@r²SCAN quasiparticle energies with the basis correction, with their ground state (20 atoms, 24 k-points, 492 bands, 101 eV screening cutoff): 2.8 min on 4 vCPUs (Intel Xeon).", "r²SCAN+SOC single point with band energies (20 atoms, 32 k-points, with a search for the band edges over many further k-points): 26 s on 16 vCPUs (AMD EPYC).", "Together these used 55 vCPU-minutes."]}}